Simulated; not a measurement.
{"formula": "KBi2CuS4", "space_group": "Cmc2_1", "property": "point defect", "of": {"defect": "Mg on Cu's site"}, "method": {"name": "HSE06 supercell at one k-point, with the atoms held where r²SCAN left them after a search in PBEsol, and corrected for its size", "program": "VASP 6.6.1, with our DFT code for the band gap and the permittivities, and pydefect 0.10.1 for the correction"}, "notes": ["Charges from +1 to −1 were calculated, in a supercell of 80 atoms whose images lie 12.2 Å apart. There, at one mean-value k-point, away from Γ, VASP relaxed eleven defect structures with PBEsol, and then, with r²SCAN, the best at each charge that the defect held. A relaxation stops, often at its first step in the second functional, once it is predicted to gain under 4 meV more in the first or 8 meV in the second, and that gain is counted. One that runs out of steps may have up to 50 meV left. The size correction (after Kumagai and Oba) uses a static permittivity of 30 to over 200 by axis.", "Only the nearest neighbours are listed, so longer bonds may be left out.", "A shallow level's depth isn't the hybrid's own, since the model takes its mass and permittivity from the study in r²SCAN.", "The remaining notes are on the crystal's structure and ground state.", "The ground state's two gaps alone don't show whether spin–orbit coupling has inverted the bands.", "r²SCAN puts Cu's and Ag's filled d levels too high, so such a compound's gap is typically 0.6 to 1.1 eV too narrow, and can close.", "With spin–orbit coupling a gap in r²SCAN is usually too narrow, unless the bands are inverted, so it needn't be nearer the real one than the gap without."], "caution": "Some of these results are doubtful; see the notes after them.", "structure": {"cell": {"a": 4.022, "b": 13.821, "c": 14.33}, "sites": [["K", "4a", 0, 0.1112, 0], ["Bi", "4a", 0, 0.3493, 0.2098], ["Bi", "4a", 0, 0.3817, 0.827], ["Cu", "4a", 0, 0.1486, 0.5262], ["S", "4a", 0, 0.0158, 0.78], ["S", "4a", 0, 0.2546, 0.373], ["S", "4a", 0, 0.2671, 0.6431], ["S", "4a", 0, 0.4289, 0.0065]], "relaxed_in": "r²SCAN", "starting_structure": "a measured one from the Crystallography Open Database"}, "values": {"host_band_gap_eV": 1.5, "stable_charges": [1, 0], "transition_levels": [{"charges": "+1/0", "above_valence_band_eV": 1.5, "below_conduction_band_eV": 0.0, "kind": "shallow donor"}]}, "ground_state": {"method": "r²SCAN", "program": "our DFT code", "energy_above_hull_meV_per_atom": 1, "magnetic_order": "none"}, "notes_on_the_results": {"notes": ["VASP then ran HSE06 on two of the defect's structures and on the perfect cell, with the atoms held. Those are the states that were stable in r²SCAN or might become so, and the hybrid hasn't tested any other charge. The valence-band top is the perfect cell's highest level, moved by r²SCAN's step from its k-point to the true top, and the gap of 1.5 eV is HSE06's by our DFT code. These values leave out spin–orbit coupling, which narrows the ground state's gap by 0.58 eV.", "As the Fermi level rises through the gap, the defect's charge goes from +1 to 0. (+1/0) is shallow: no deeper state of its electron was found, and a hydrogen-like model with a calculated band mass of 0.33 free-electron masses binds it by under 0.01 eV. No negative state was found to be stable in the gap.", "Counting from the valence-band top, the study from r²SCAN's energies, in the same gap, has (+1/0) shallow, under 0.01 eV from the conduction-band bottom by a hydrogen-like model.", "At a charge of +1, it has 4 S at 2.40 to 2.44 Å, where Cu had 4 S at 2.30 to 2.64 Å.", "In HSE06 some of the charge is in a band at a charge of 0, so that state is left out.", "At a charge of −1 the extra electrons spread widely from each of the search's usual starting structures that settled in PBEsol, whose conduction band lies too low. So four distorted starting structures were relaxed again at a k-point where that band lies 0.12 eV higher. The lowest structure that kept those electrons localised was relaxed in r²SCAN at the usual k-point, and kept them there too.", "These further numbers aren't settled. A state at a charge of 0 isn't counted, since some of the charge is in a band. If it is counted, then by HSE06's own states, at +1 and 0, (+1/0) lies 0.48 eV inside the conduction band. The energy of so spread an electron depends on the cell. At its one k-point, the perfect crystal's lowest empty level lies 0.58 eV above the conduction-band bottom, and the electron gains up to 0.07 eV by exchange with itself."], "on_the_method": {"known_error": "Twenty donors' levels were 0.13 eV from measured ones on average, but the eight deeper than 0.1 eV were 0.3 off and the worst 1.2."}}, "run_times": {"this_property": ["Our DFT code, r²SCAN single point (16 atoms, 24 k-points): 19 s on 4 vCPUs (AMD EPYC).", "Our DFT code, HSE06 single point (16 atoms, 40 k-points): 87 s on 32 vCPUs (AMD EPYC).", "Our DFT code, r²SCAN single point with band energies (16 atoms, 54 k-points, bands at 4 k-points): 24 s on 4 vCPUs (AMD EPYC).", "Our DFT code, r²SCAN DFPT Γ-point phonons, permittivity and Born charges with their ground state (16 atoms, 80 k-points, 363-point k-mesh for the density and further k-points of its own for the field's response): 12 s on one H100 GPU.", "Our DFT code, r²SCAN DFPT Γ-point phonons with their ground state (16 atoms, 240 k-points): 2.5 min on 16 vCPUs (AMD EPYC).", "pydefect, finite-size charge corrections, 19 runs: 2 to 4 s each on 4 vCPUs (Intel Xeon), summing to 46 s.", "Its runs, timed or not, include those on the perfect crystal, and the semilocal search for the defect's structures."]}}